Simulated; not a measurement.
{"formula": "MgF2", "space_group": "P4_2/mnm", "property": "the electronic and static permittivities, Born charges and optical vibrations at Γ", "method": {"name": "the dielectric response, starting from the crystal as relaxed in LDA", "program": "our DFT code", "run_in": "LDA", "as_run": ["Our DFT code calculated the response to a field and the vibrations at Γ by perturbation theory in LDA, for the relaxed crystal."], "by_quantity": ["birefringence: LDA, of the electrons alone, at long wavelengths; in size", "refractive index: LDA, of the electrons alone, at long wavelengths"], "in_general": "Perturbation theory gives the electronic permittivity and, except in most magnets, the Born charges. Where it can't take the ground state's functional, another stands in. Harmonic vibrations give the ions' part. Against measurements, r²SCAN's electronic permittivity was typically 5% off (HSE06's 2%), at worst 31% high or 66% low, and the top frequency 3%. Across 120 crystals, r²SCAN's static permittivity was typically 4% off below 20, and 21% above. Our DFT code gives the electrons' response and force constants. A repeat uses VASP. Our own scripts take slopes where runs give only forces or Berry phases, impose symmetry and sum rules, find the modes, and apply Gonze and Lee's formulas."}, "notes": ["Our DFT code calculated the response to a field and the vibrations at Γ by perturbation theory in LDA, for the relaxed crystal."], "values": {"electronic_permittivity": 2.06, "static_permittivity": 5.2, "refractive_index": 1.435, "birefringence": 0.013, "lowest_optical_vibration_at_Γ_in_cm⁻¹": 75, "highest_vibration_at_Γ_without_the_longitudinal_shift_in_cm⁻¹": 525, "highest_vibration_at_Γ_with_the_longitudinal_shift_in_cm⁻¹": 633}, "structure": {"cell": {"a": 4.555, "c": 3.012}, "sites": [["Mg", "2a", 0, 0, 0], ["F", "4f", 0.303, 0.303, 0]], "relaxed_in": "LDA", "starting_structure": "a measured one from the Crystallography Open Database"}, "notes_on_the_results": {"notes": ["Electronic permittivity ε∞, with the ions held: 2.05 in the plane of a and b and 2.08 along c, with a mean of 2.06. Well below the gap and above the vibrations, the mean gives a refractive index of 1.435, and the birefringence is 0.013, with the higher index for a field along c.", "Born charges in e, as means over directions: Mg +1.99, F −1.00 (principal values −1.18, −1.03 and −0.78).", "Static permittivity, with the ions free and the cell held: 5.54 in the plane of a and b and 4.59 along c, with a mean of 5.23. Of the 3.17 that the ions add to the mean, 1.47 comes from the vibration at 236 cm⁻¹ (kinetic energy 73% F and 27% Mg), 0.84 from that at 423 cm⁻¹ (61% Mg and 39% F) and 0.83 from that at 478 cm⁻¹ (65% F and 35% Mg). The polar vibrations' mean frequency, weighted by what each adds and taken over inverse squares, is 301 cm⁻¹.", "Optical vibrations at Γ, without the longitudinal shift, in cm⁻¹: 75, 201, 236* (×2), 288, 304 (×2), 423*, 425* (×2), 425, 447, 478* (×2), 525. Those marked * are infrared-active. The lowest one's kinetic energy is 100% F, and the highest one's 100% F. With the field that a long polar wave brings, the highest frequency in any direction is 633 cm⁻¹, and that vibration's kinetic energy is 52% Mg and 48% F."]}, "run_times": {"this_calculation": ["Our DFT code, LDA DFPT Γ-point phonons, permittivity and Born charges with their ground state (6 atoms, 144 k-points): 28 s on 4 vCPUs (Intel Xeon)."]}}